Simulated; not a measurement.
{"formula": "YZr2Cu4Ge4", "space_group": "Immm", "property": "optical response and colour of a metal", "method": {"name": "r²SCAN", "program": "dft", "known_error": "In our tests on 21 metals, its reflectance near 633 nm missed the measured one by 4 percentage points in the median, but by 19 to 28 in copper, TiN and AuAl₂, and in an earlier test by 38 in VN."}, "notes": ["The spectrum is that of independent particles, without local fields or spin–orbit coupling. The free electrons' damping isn't calculated, but taken as 0.1 eV. The transitions between bands are smeared by 0.1 eV, and their lifetimes, which would smooth peaks and dips, are left out.", "A reflectance is a flat surface's at normal incidence, and the colour is that of its mirror reflection in daylight. They and ε are means over polarisations. The film is free-standing and has that mean ε, and the sunlight is AM1.5G. The sphere is far smaller than the wavelength, and a value for a range is a mean over photon energy.", "r²SCAN puts the filled d bands of Cu too high, so any transitions from them begin too low, in a true metal by some tenths of an eV.", "The lowest plasmon is taken as the first energy at which ε₁ rises through zero with an ε₂ under 2, or under 5 if that zero is sharp. The strongest peak of energy loss can lie far higher. Over 8 eV ε₁ often grazes zero, so the plasmon can be many eV wide, and another zero could have counted. Its energy hasn't been tested against measurement."], "structure": {"cell": {"a": 4.02, "b": 6.657, "c": 13.384}, "sites": [["Y", "2a", 0, 0, 0], ["Zr", "4j", 0.5, 0, 0.3752], ["Cu", "8l", 0, 0.3087, 0.3282], ["Ge", "4h", 0, 0.1897, 0.5], ["Ge", "4i", 0, 0, 0.2204]], "relaxed_in": "r²SCAN", "starting_structure": "a calculated one, made by putting other elements into a structure from the Materials Project or the Crystallography Open Database and relaxing it with the learned potential PET-OMat"}, "values": {"unscreened_plasma_energy_of_free_electrons_eV": 3.18, "least_unscreened_plasma_energy_over_polarisations_eV": 2.56, "polarisation_of_plasmon_and_onset": "along b", "lowest_plasmon_eV": 16.41, "interband_onset_eV": null, "reflectance_percent": {"450 nm": 50, "550 nm": 50, "633 nm": 51, "650 nm": 51}, "permittivity_at_633_nm": {"ε1": 9.4, "ε2": 22}, "interband_ε2": {"0.5 eV": 44, "0.75 eV": 26, "1 eV": 19, "1.25 eV": 18, "1.5 eV": 20, "2 eV": 22, "3 eV": 18, "5 eV": 11}, "colour_CIELAB": {"L*": 76, "a*": 0, "b*": 1, "C*": 1}, "sunlight_absorbed_by_an_opaque_piece_percent": 48, "daylight_through_a_10_nm_film_percent": 21, "width_of_hyperbolic_range_eV": 0.0, "absorption_of_a_small_sphere_in_water_um2_per_um3": {"400 to 700 nm": 11, "700 to 1350 nm": 4.8}, "mean_interband_ε2_from_800_to_2500_nm": 23}, "ground_state": {"method": "r²SCAN", "program": "dft", "energy_above_hull_meV_per_atom": 31, "magnetic_order": "none"}, "notes_on_the_results": {"notes": ["The free electrons' plasma energy is 3.18 eV (3.2 along a, 3.7 along b and 2.6 along c). The plasmon is given for light polarised along b, where the crystal conducts best. That polarisation's ε₁ first rises through zero at 0.95 eV, but with an ε₂ of 24 that is too damped to count as a plasmon. The lowest zero that is sharp, or has little loss, is the plasmon at 16.41 eV.", "For light polarised along b, the ε₂ of the transitions between bands is already over 1 at 0.3 eV, the lowest energy that is looked at, so no onset is given. A clear window, in which it stays under 1 just above the plasmon, is looked for only where the plasmon lies under 5 eV.", "At 633 nm, depending on the polarisation, it reflects 51% along a, 50% along b and 53% along c, a contrast of 3 points.", "The absorption of a small sphere of it in water has no strong, clear peak between 0.5 and 5 eV, but rises to 47 μm² per μm³ by 5 eV. The sphere's plasmon needs ε₁ near −3.5 and a small ε₂.", "From 3.93 eV to 5.20 eV, ε₁ is negative for one polarisation and positive for another, and that is the widest of several such stretches. But to count as hyperbolic it has to be larger in size than ε₂ in both, and no such range is 0.05 eV wide. Within that stretch it comes nearest at 4.88 eV, where ε is −1.2 + 10i along a, 3.1 + 10i along b and −3.5 + 11i along c."]}, "run_times": {"this_property": ["r²SCAN single point with independent-particle optics (11 atoms, 432 k-points, 154 bands, k·p interpolation between the k-points): 3.0 min on 4 vCPUs (AMD EPYC)."]}}